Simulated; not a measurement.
{"formula": "Ca5Al2P6", "space_group": "Pbam", "property": "Seebeck coefficient against doping and temperature", "of": {"carriers": "holes"}, "method": {"name": "Boltzmann equation at a constant relaxation time, on HSE06's bands with spin–orbit coupling, as our own script fitted them to its levels and r²SCAN's", "program": "The DFT code and BoltzTraP2 26.3.1", "known_error": "In our tests on 16 doped crystals with gaps under 1 eV in r²SCAN, it missed 66 measured coefficients by 20 μV/K in the median, and nine in ten by under 70. Our checks add no k-points between the lines that a note describes, so a value can occasionally be off by several times what they show, above all where many bands cross near an edge, as in a supercell."}, "notes": ["Each mass is that of one parabolic band with as many holes and the same conductivity or Seebeck coefficient.", "While one sign of carrier conducts, the coefficient depends on how the relaxation time changes with energy, and not on its length. The second set of values has scattering in proportion to the density of states, which in doped crystals missed measurements by more, nearly always falling short, and sometimes had the wrong sign.", "The highest power factor is sought among the dopings of 10¹⁷ to 10²¹ per cm³ that give the coefficient the carriers' own sign, and leave the Fermi level within 0.5 eV of the gap.", "Doping only moves the Fermi level in the static crystal's bands, which is crude at 10²¹ per cm³. Phonon drag and polarons are left out, and whether the crystal can be so doped or so heated isn't calculated."], "caution": "Some of these results are doubtful; see the notes after them.", "structure": {"cell": {"a": 11.111, "b": 12.765, "c": 4.026}, "sites": [["Ca", "2a", 0, 0, 0], ["Ca", "4g", 0.0891, 0.2536, 0], ["Ca", "4g", 0.1782, 0.5101, 0], ["Al", "4h", 0.1707, 0.7115, 0.5], ["P", "4g", 0.1592, 0.8134, 0], ["P", "4h", 0.0139, 0.4121, 0.5], ["P", "4h", 0.1594, 0.1008, 0.5]], "relaxed_in": "r²SCAN", "starting_structure": "a calculated one from the Alexandria database"}, "values": {"net_doping_per_cm3": [1e+18, 1e+19, 1e+20, 1e+21], "seebeck_coefficient_microvolt_per_K": {"300 K": [584, 386, 190, 14], "600 K": [635, 436, 237, 31], "900 K": [638, 459, 259, 49]}, "seebeck_coefficient_with_scattering_by_density_of_states_microvolt_per_K": {"300 K": [581, 383, 192, 26], "600 K": [656, 457, 260, 47], "900 K": [646, 482, 283, 56]}, "seebeck_coefficient_by_axis_microvolt_per_K": {"a": {"300 K": [null, null, null, null], "600 K": [null, null, null, null], "900 K": [null, null, null, null]}, "b": {"300 K": [540, 341, 136, null], "600 K": [572, 373, 169, null], "900 K": [484, 395, 194, null]}, "c": {"300 K": [589, 390, 194, 14], "600 K": [639, 440, 241, 31], "900 K": [647, 462, 261, 47]}}, "conductivity_over_relaxation_time_1e18_per_ohm_m_s": {"300 K": [0.045, 0.45, 4.4, 33], "600 K": [0.041, 0.41, 4.0, 32], "900 K": [0.039, 0.38, 3.7, 30]}, "conductivity_over_relaxation_time_by_axis_1e18_per_ohm_m_s": {"a": {"300 K": [null, null, null, null], "600 K": [null, null, null, null], "900 K": [null, null, null, null]}, "b": {"300 K": [0.012, 0.12, 1.0, null], "600 K": [0.007, 0.069, 0.6, null], "900 K": [0.0052, 0.047, 0.43, null]}, "c": {"300 K": [0.12, 1.2, 12, 97], "600 K": [0.11, 1.1, 11, 94], "900 K": [0.11, 1.1, 11, 89]}}, "undoped_seebeck_coefficient_microvolt_per_K": {"600 K": -140, "900 K": -66}, "undoped_seebeck_coefficient_with_scattering_by_density_of_states_microvolt_per_K": {"600 K": -586, "900 K": -262}, "undoped_seebeck_coefficient_by_axis_microvolt_per_K": {"a": {"600 K": -1068, "900 K": -739}, "b": {"600 K": -837, "900 K": -626}, "c": {"600 K": 114, "900 K": 101}}, "undoped_conductivity_over_relaxation_time_1e18_per_ohm_m_s": {"600 K": 0.00011, "900 K": 0.0082}, "undoped_conductivity_over_relaxation_time_by_axis_1e18_per_ohm_m_s": {"a": {"600 K": 2.2e-05, "900 K": 0.0013}, "b": {"600 K": 6.5e-05, "900 K": 0.0042}, "c": {"600 K": 0.00026, "900 K": 0.019}}, "undoped_carriers_of_each_sign_per_cm3": {"600 K": 1200000000000000.0, "900 K": 9.7e+16}, "fermi_level_below_the_valence_band_top_eV": {"300 K": [-0.12, -0.06, 0.01, 0.23], "600 K": [-0.28, -0.16, -0.04, 0.23], "900 K": [-0.46, -0.28, -0.09, 0.24]}, "conductivity_mass_in_electron_masses": {"300 K": [0.63, 0.63, 0.65, 0.86], "600 K": [0.69, 0.69, 0.71, 0.89], "900 K": [0.74, 0.75, 0.76, 0.93]}, "seebeck_mass_in_electron_masses": {"300 K": [2.0, 2.0, 1.9, 0.46], "600 K": [1.5, 1.5, 1.4, 0.52], "900 K": [1.2, 1.2, 1.1, 0.54]}, "highest_power_factor_over_relaxation_time_1e10_W_per_m_K2_s": {"300 K": 16, "600 K": 24, "900 K": 29}, "doping_at_that_power_factor_per_cm3": {"300 K": 1e+20, "600 K": 2e+20, "900 K": 2e+20}, "seebeck_coefficient_at_that_power_factor_microvolt_per_K": {"300 K": 174, "600 K": 183, "900 K": 187}, "gap_of_these_bands_eV": 1.19}, "ground_state": {"method": "r²SCAN", "program": "dft", "energy_above_hull_meV_per_atom": 12, "magnetic_order": "none"}, "notes_on_the_results": {"notes": ["The bands are r²SCAN's, corrected by a fit to HSE06's own levels at 34 k-points. Near the edges the fit misses a point that is left out of it by about 2 meV, on average.", "The bands have a gap of 1.19 eV, against a gap of 0.81 eV in r²SCAN with spin–orbit coupling.", "The sums count the calculated bands' states within 1.2 eV of the band edges, with BoltzTraP2's limit on the Fermi function's argument (fd._FD_XMAX) set to 60. For the second set, our script finds the mean squared velocity at each energy in bins of 0.005 meV, on up to eight randomly shifted k-meshes.", "BoltzTraP2 interpolated the bands from 450 k-points that symmetry leaves distinct, and misses further points near the edges by about 1 meV. The crystal's lattice planes lie up to 12.8 Å apart, so each k-point near a band edge was put on a line of 16 across the zone, at right angles to those planes. As a check, the sums were repeated with lines of half as many, and with a Fourier series that is smoother from one line to the next, each time with other random shifts. That changes the given tables of Seebeck coefficients and conductivities by 4% or less, with a coefficient's size taken as at least 86 μV/K and at most 500. The values along an axis are null wherever it conducts under 2% as well as the best, since the fit's errors of a few meV can exceed the bands' own dispersion along it.", "The undoped crystal's own electrons and holes change the coefficient by 10 μV/K or more up to 10¹⁸ per cm³ at 900 K, and the second set's often at heavier doping and lower temperature too. Those values hang on the gap, and on giving electrons and holes the same relaxation time.", "The undoped values hang on the gap, and the coefficient above all on the assumption that electrons and holes have the same relaxation time. At 600 and 900 K they hold only for a perfect crystal, since a real one's defects can outnumber so few carriers. At 300 K so few carriers cross the gap that they aren't given.", "The values without an axis are for grains of all orientations side by side. It can conduct under 5% as well along a and along b as it does at best, so the coefficient there is of little use, and a few carriers of the other sign can set it.", "The remaining notes are on the crystal's structure and ground state.", "At its size, the gap in r²SCAN is typically 20 to 40% too narrow, by our tests, and can be under half the real one."]}, "run_times": {"this_property": ["r²SCAN+SOC single point with band energies, 5 runs (26 atoms, 40 k-points): from 40 s (bands at 4 k-points) to 79 s (bands at 52 k-points) on 16 vCPUs, summing to 4.8 min.", "Gaussian-process model of a hybrid's correction to the bands, 3 runs: 1 to 2 s each on 4 vCPUs (AMD EPYC), summing to 5 s.", "HSE06+SOC single point with band energies, 2 runs (26 atoms, 6 k-points, light settings): 3.0 min (bands at 12 k-points) and 4.3 min (bands at 18 k-points) on 32 vCPUs (Intel Xeon).", "r²SCAN+SOC single point with band energies, 4 runs (26 atoms, 40 k-points): from 92 s (bands at 73 k-points) to 4.3 min (bands at 74 k-points) on 16 vCPUs (Intel Xeon), summing to 13 min.", "BoltzTraP2, band interpolation and Boltzmann transport, 3 runs (26 atoms, 16 bands): from 10 s (238 irreducible k-points) to 14 s (450 irreducible k-points) on 4 vCPUs (AMD EPYC), summing to 36 s.", "Together these used 8.7 vCPU-hours."]}}